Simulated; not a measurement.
{"formula": "Lu2Ti2O7", "space_group": "Fd-3m", "property": "lattice thermal conductivity", "of": {"temperature_K": 300}, "method": {"name": "harmonic phonons by finite displacements in r²SCAN", "program": "Our DFT code for the forces and phonopy 4.13 for the interpolation, with our own scripts for the force constants and sums", "known_error": "In our tests of r²SCAN, 11 of 136 crystals with a measured structure had an imaginary mode, and in 7 crystals whose lowest mode was at 20i to 73i cm⁻¹, VASP's lay within 9 cm⁻¹ of it."}, "notes": ["The remaining notes are on the crystal's structure and ground state.", "A real form can lie above another if it is made at high pressure or temperature. DFT can also misrank two forms, as r²SCAN puts rutile above anatase, and hcp Co above bcc.", "In a wide-gap oxide of Ti, V, Nb, Ta, Mo or W, the gap in r²SCAN is typically 0 to 15% below the measured edge of absorption, by our tests."], "caution": "Some of these results are doubtful; see the notes after them.", "values": {"conductivity_W_per_m_K": null}, "structure": {"origin_choice": 2, "cell": {"a": 9.999}, "sites": [["Lu", "16c", 0, 0, 0], ["Ti", "16d", 0.5, 0.5, 0.5], ["O", "8a", 0.125, 0.125, 0.125], ["O", "48f", 0.4179, 0.125, 0.125]], "relaxed_in": "r²SCAN", "starting_structure": "a calculated one from the Materials Project"}, "ground_state": {"method": "r²SCAN", "program": "our DFT code", "energy_above_hull_meV_per_atom": 19, "magnetic_order": "none"}, "notes_on_the_results": {"notes": ["No conductivity was calculated, since the Boltzmann equation needs every phonon to be real.", "There are imaginary modes at 2 of the 3 wavevectors that were calculated. The lowest calculated mode is 18i cm⁻¹ at Γ. It has 94% of its kinetic energy on Lu. Lu moves furthest. So the crystal would probably distort at 0 K, unless zero-point motion prevents it. Heat can make such a structure stable, which harmonic phonons can't show.", "The remaining notes are on the crystal's structure and ground state.", "The crystal lies 19 meV per atom above another structure of this formula, one built by analogy with a form of Tb₂Ti₂O₇, in space group P2_1."]}, "run_times": {"this_property": ["Our DFT code, r²SCAN single point (22 atoms, 4×4×4 k-mesh): 9 s on 4 vCPUs (AMD EPYC).", "Our DFT code, r²SCAN single point, 19 runs: from 16 s (22 atoms, 4×4×4 k-mesh) to 36 s (44 atoms, 32 k-points) on 16 vCPUs (AMD EPYC), summing to 8.4 min.", "Our DFT code, r²SCAN DFPT permittivity and Born charges with their ground state (22 atoms, 4×4×4 k-mesh, 4×4×4 k-mesh for the density and further k-points of its own for the field's response): 14 s on 16 vCPUs (AMD EPYC).", "phonopy, phonon spectrum and thermal properties from given force constants (22 atoms): 4 s on 4 vCPUs (AMD EPYC).", "phonopy, phonon density of states from given force constants (22 atoms): 2 s on 4 vCPUs (AMD EPYC).", "Together these used 2.3 vCPU-hours."]}}